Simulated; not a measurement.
{"formula": "NiGe", "space_group": "Pnma", "property": "pair of antisites", "of": {"defect": "Ge and Ni on each other's sites", "charge": 0}, "method": {"name": "r²SCAN supercell, relaxed in a fixed cell", "program": "dft", "known_error": "It wasn't checked against measurement; in seven tests a larger cell changed it by up to 0.34 eV, and may change it by more where the two atoms aren't neighbours or leave their sites."}, "notes": ["Two nearby atoms of unlike elements, from among Ge and Ni, were exchanged in a supercell of 64 atoms that repeats every 10.5 Å, and all atoms were relaxed in the fixed cell."], "structure": {"cell": {"a": 5.295, "b": 3.464, "c": 5.794}, "sites": [["Ni", "4c", 0.0053, 0.25, 0.1925], ["Ge", "4c", 0.1904, 0.25, 0.5869]], "relaxed_in": "r²SCAN", "starting_structure": "a measured one from the Crystallography Open Database"}, "values": {"energy_to_exchange_two_nearby_atoms_eV": 2.62}, "ground_state": {"method": "r²SCAN", "program": "dft", "energy_above_hull_meV_per_atom": 0, "magnetic_order": "none"}, "notes_on_the_results": {"notes": ["The cheapest pair that stays exchanged is Ge–Ni (2.32 Å), whose exchange takes 2.62 eV.", "The mean distance to the atoms that were nearest to each site goes from 2.41 to 2.50 Å with Ni on Ge's site and from 2.41 to 2.64 Å with Ge on Ni's site. The only distance that shortens by 0.4 Å or more, to under 3.6 Å, is Ge–Ni, from 3.25 to 2.71 Å.", "A learned potential (PET-OMat) gave DFT its first guess, and found no other low minimum by pushing the atoms around this pair, leaving aside any in which it goes back. Ge–Ni (2.49 Å) doesn't count, since on relaxing one of the two atoms goes back to its own site. Ge–Ni (2.39 Å) and Ge–Ni (2.44 Å) don't count, since in that potential one of the two atoms goes back to its own site."]}, "run_times": {"this_property": ["The learned potential PET-OMat, relaxations of a supercell with an antisite pair (64 atoms, 4 defect positions): 40 s on 16 vCPUs (AMD EPYC).", "r²SCAN relaxation in a fixed cell, 3 runs (64 atoms, 3×3×3 k-mesh): from 11 min (4 steps) to 1.9 h (19 steps) on 16 vCPUs, summing to 2.6 h.", "r²SCAN single point, 6 runs: from 10 s (8 atoms, 1,536 k-points) to 19 min (64 atoms, 192 k-points) on 16 vCPUs, summing to 62 min.", "r²SCAN single point (8 atoms, 216 k-points): 11 s on 4 vCPUs (AMD EPYC).", "Together these used 57 vCPU-hours.", "Its runs, timed or not, include those on the perfect crystal."]}}